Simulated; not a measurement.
{"formula": "La6Sn2Si", "space_group": "Amm2", "property": "surface energy and work function", "of": {"face": "(0 0 1)", "terminations": ["2 La, with 2 Sn at 1.14 Å beneath it as cut", "La, with 2 La at 0.64 Å beneath it as cut"]}, "method": {"name": "r²SCAN on a slab", "program": "dft", "known_error": "In our r²SCAN tests on four faces of Fe and Ni, work functions were 0.25 to 1.0 eV too low, and Fe's mean surface energy matched measurement; other magnets' are untested."}, "notes": ["The slab was started in the crystal's magnetic order, and no other was tried at the face.", "The surface stress is rough: in our test on one face of a metal, it went from 0.8 to 1.9 N/m with the mesh and the thickness.", "The cut breaks 15.0 La–La (3.25 to 3.90 Å) and 12.0 La–Sn (3.28 to 3.41 Å) bonds per nm², for the two new faces together.", "The slab's two sides differ, so its energy and stress are their means, and any pair of numbers is in the order of the terminations.", "The slab is bare and stoichiometric. A learned potential (PET-OMat) chose its cut and starting positions, from which r²SCAN relaxed it, with its middle held. A reconstruction may have been missed, and no other thickness was tried.", "The values leave out spin–orbit coupling."], "caution": "The crystal's structure or ground state is in some doubt; see the notes after the results.", "structure": {"cell": {"a": 4.535, "b": 14.713, "c": 8.687}, "sites": [["La", "2a", 0, 0, 0], ["La", "2b", 0.5, 0, 0.2673], ["La", "4d", 0, 0.1052, 0.5867], ["La", "4e", 0.5, 0.2007, 0.9264], ["Sn", "4d", 0, 0.1816, 0.2185], ["Si", "2b", 0.5, 0, 0.7614]], "relaxed_in": "r²SCAN", "starting_structure": "a calculated one from the Alexandria database", "slab": {"atoms": 27, "thickness_A": 13.0, "surface_cell": {"a": 4.53, "b": 14.71, "gamma": 90.0}}}, "values": {"mean_surface_energy_J_per_m2": 0.79, "work_function_eV": [2.69, 2.74], "mean_tensile_surface_stress_averaged_over_directions_N_per_m": 1.1, "outer_atoms_move_out_from_slab_middle_A": [{"La": -0.13}, {"La": 0.0}]}, "ground_state": {"method": "r²SCAN", "program": "dft", "energy_above_hull_meV_per_atom": 40, "magnetic_order": "ferromagnetic", "kind_of_order_is_decided_in_this_method": false}, "notes_on_the_results": {"notes": ["The remaining notes are on the crystal's structure and ground state.", "Started from a learned potential's guess instead, DFT relaxes the crystal into another form, with space group P-62m and 33.39 Å³ per atom, which is 40 meV per atom lower.", "The crystal lies 40 meV per atom above another structure of this formula, one from Alexandria in space group P-62m.", "The magnetic order is undecided, since a rougher run with opposed spins, which are slight within the atomic spheres, ended near or below parallel spins and wasn't followed up. DFT often gives a metal weak moments that the real one lacks, so this one's may not be real."]}, "run_times": {"this_property": ["The learned potential PET-OMat, first guess at the structure, which DFT may not use (9 atoms): 9 s on 4 vCPUs (Intel Xeon).", "The learned potential PET-OMat, screening and relaxations of candidate slabs, 3 runs (at most 96 atoms): from 46 s (1 face) to 3.6 min (13 faces) on 16 vCPUs (AMD EPYC), summing to 5.2 min.", "r²SCAN relaxation in a fixed cell, 5 runs (spin-polarised, cell with vacuum): from 2.9 min (18 atoms, 40 k-points, 7 steps) to 34 min (36 atoms, 24 k-points, 11 steps) on 16 vCPUs (Intel Xeon), summing to 59 min.", "r²SCAN single point, 9 runs (spin-polarised): from 3.5 min (18 atoms, 84 k-points, cell with vacuum) to 14 min (36 atoms, 48 k-points, cell with vacuum) on 16 vCPUs (Intel Xeon), summing to 60 min.", "Together these used 33 vCPU-hours.", "These runs were for 5 cuts of its faces together."]}}